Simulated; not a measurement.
{"formula": "Ba3MgIr2O9", "space_group": "P6_3/mmc", "property": "dielectric response", "method": {"name": "PBEsol+U (U = 2.5 eV on Ir) perturbation theory, at 0 K", "program": "dft", "known_error": "In our tests of PBEsol on magnetic insulators, nearly all with a U, the electronic permittivity was typically 17% above the measured one (17 crystals, whose mean errors ran from 5 to 40%), and the static one typically 15% off, mostly too high, and at worst by about 43% (19, many measured at room temperature), but no tested crystal had a moment on a 4d or 5d metal."}, "notes": ["HSE06, or a U, can also open a gap in a crystal that is really a metal, and an insulator's response then doesn't apply to it.", "The remaining notes are on the crystal's structure and ground state.", "Without a U, r²SCAN can turn an insulating oxide or halide with moments into a metal.", "The magnetic orders were compared without spin–orbit coupling, which is strong on Ir, and can change which is lowest.", "r²SCAN can give a metal moments that are too large, or that the real one lacks, and can choose the wrong order."], "caution": "Some of these results are doubtful; see the notes after them.", "values": {"static_permittivity": null, "electronic_permittivity": null, "ionic_permittivity": null, "refractive_index": null, "principal_refractive_indices": null, "birefringence": null, "reflectance_below_the_gap": null, "electronic_polarisability_Å3_per_formula_unit": null, "static_permittivity_tensor": null, "electronic_permittivity_tensor": null, "born_charges_e": null, "infrared_active_frequencies_cm-1": null, "permittivity_that_each_adds": null, "other_optical_frequencies_cm-1": null, "highest_polar_longitudinal_frequency_cm-1": null}, "structure": {"cell": {"a": 5.759, "c": 14.18}, "sites": [["Ba", "2b", 0, 0, 0.25], ["Ba", "4f", "1/3", "2/3", 0.0849], ["Mg", "2a", 0, 0, 0], ["Ir", "4f", "1/3", "2/3", 0.6602], ["O", "6h", 0.5099, 0.0198, 0.25], ["O", "12k", 0.1728, 0.3456, 0.5832]], "relaxed_in": "r²SCAN", "starting_structure": "a calculated one from the Materials Project"}, "ground_state": {"method": "r²SCAN", "program": "dft", "energy_above_hull_meV_per_atom": 6, "magnetic_order": "antiferromagnetic"}, "notes_on_the_results": {"notes": ["No permittivity is given. In r²SCAN the gap is under 0.3 eV, so the crystal was relaxed again in PBEsol+U, with a U of 2.5 eV on Ir. These results are for that crystal, and the structure that is given is the one from which it began. The new cell is 2.0% smaller. In PBEsol+U the crystal has no gap, so it screens a steady field completely.", "The crystal has no gap in r²SCAN, and a separate run found one of 1.00 eV in HSE06. That gap is from a start with the d or f orbitals filled another way, which ends 9 meV per atom below the usual start, with no atom moved. That gap is without spin–orbit coupling, which could narrow or close it. A run from such a start needn't keep the magnetic order.", "The remaining notes are on the crystal's structure and ground state.", "By the formula's charges, its Ir has four 5d electrons, and in an octahedron spin–orbit coupling usually leaves such an ion with no moment (J = 0). So the real crystal may well have no moments on Ir, and no order of them. In our tests K₂OsBr₆ and Ba₂YIrO₆ kept their moments even with the coupling, though both are really non-magnetic (Warzanowski et al., doi:10.1103/PhysRevB.108.125120, 2023; and Hammerath et al., arXiv:1707.06027, 2017).", "Spin–orbit coupling takes the ground state's largest spin moment from 0.34 to 0.23 μB."]}, "run_times": {"this_property": ["PBEsol+U single point, 5 runs (60 atoms, spin-polarised): from 18 s (12 k-points) to 70 s (120 k-points) on 16 vCPUs (AMD EPYC), summing to 3.0 min.", "PBEsol+U search for the lowest filling of the orbitals (60 atoms, 4 k-points, spin-polarised, light settings): 19 min on 16 vCPUs (AMD EPYC).", "PBEsol+U relaxation (60 atoms, 48 k-points, spin-polarised, 6 steps): 89 s on 16 vCPUs (AMD EPYC).", "PBEsol+U single point with band energies, 3 runs (60 atoms, 120 k-points, spin-polarised): from 81 s (bands at 14 k-points) to 3.7 min (bands at 90 k-points) on 16 vCPUs (AMD EPYC), summing to 6.5 min.", "Together these used 8.1 vCPU-hours."]}}